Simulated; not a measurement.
{"property": "XPS core-level shifts at a defect", "host": "α-Al₂O₃", "formula": "Al2O3", "space_group": "R-3c", "defect": "F on a site of O next to La on a site of Al", "symbol": "F_O–La_Al(+1)", "charge": 1, "series": ["Core-level shifts of F in α-Al₂O₃", "Core-level shifts of the host's atoms around a guest on a site of O next to La on a site of Al in α-Al₂O₃"], "method": "Every value is calculated by DFT, and not measured, in the plane-wave PAW program VASP 6.6.1. The cell has 190 sites, on a lattice from r²SCAN in our DFT code, with one mean-value k-point, a cutoff of 410 eV and the PAW files Al_GW, F, La and O. The start is the lowest state of this charge in an earlier search of many sites, shapes and spins, in r²SCAN and HSE06. Its relaxation is in the meta-GGA r²SCAN, as a closed shell. That state's bonds, charges and core levels are used to choose at most three atoms, within 5.5 Å of the defect. On that structure, r²SCAN, the screened hybrid HSE06 and the GGA PBEsol give each one's binding energy as the difference of two total energies (ΔSCF), without and with a whole core hole. Its electron leaves the cell, the valence electrons relax, and the atoms and the other core electrons are held. The hole has no spin, and there is no spin–orbit coupling. Such an energy holds a constant of the PAW file, so only its shift is given, from a reference in the same supercell. Our own code aligns each cell with the perfect one by its far atoms' core levels, and takes out the potential of a charged defect's images, as Kumagai and Oba's point charges (Phys. Rev. B 89, 195205) in the crystal's calculated static permittivity. Bader charges are from critic2, with the smooth valence density summed in the whole density's basins, so they can differ from all-electron ones. The warm-ups start from neutral atoms' density, which in a charged cell draws a harmless warning from VASP's mixer (BRMIX).", "definitions": "A positive shift is to a higher binding energy. It's that between two peaks of one sample, with one Fermi level, in the limit of few defects. A defect that moves the Fermi level also moves all the peaks together, which isn't counted. A charged defect's own potential is counted, with no screening by free carriers or by a nearby defect of the other sign. The initial-state part is from the Kohn–Sham core level in the ground state, and the screening part is the rest, which is negative where the electrons screen the hole better than at the reference. The final state is the one that an SCF with a closed shell reached, and there are no satellites, widths or intensities. Few atoms lie beside a dilute defect, so a shift doesn't show that its peak could be seen. A small v is a vacancy.", "lab_check": "This method missed its lab check, whose mark was a mean miss of 25%. On 36 shifts of a host's atom with one or two known bonds changed, r²SCAN's mean miss was 0.63 eV, or 56% of the measured shifts' mean size (59% in HSE06 and 52% in PBEsol). Of the 34 that were measured at 0.3 eV or more, it gave 33 the right sign and 1 almost no shift, but it gave the smaller shift of Si–H in silicon the wrong sign. All are lines of O, C, Si, Ge or As, so no metal's line was checked, and none was measured at a lone defect in a bulk crystal. They are of the same bond at a surface, at an interface or in a film, where its strain, screening and charge differ. Our shift was too large in 13 of the 14 where our defect was charged (mostly O–H), and too small in 15 of the 22 where it was neutral. On 6 shifts between two forms of a guest, mostly in heavily doped or implanted samples, r²SCAN's mean miss was 2.55 eV (89%), with every sign right. Most of that miss is from two shifts in SiO₂ between forms of opposite charge, which it made about 2.5 times too large.", "known_error": "In our tests in r²SCAN, a cell about twice as large moved 35 shifts at 16 charged defects by a mean 0.02 eV (1.5% of their mean size) and at most 0.08, and 12 shifts at 6 neutral ones by a mean 0.04 eV (6%) and at most 0.15, at a deep defect in silicon. A cutoff of 600 eV with harder PAW files for the light elements moved 20 shifts by a mean 0.01 eV (0.7%). Like atoms' core levels in the perfect cells differ by up to 0.04 eV, and mostly by under 0.01, so a shift of under 0.1 eV means little. Searching 61 defects again, with three times the random moves, found a lower state at 7 of their 183 stable charges (4%).", "notes": ["La's own line isn't given, as charge that falls into its 4f shell splits that line.", "In our tests on a few gas molecules, the frozen core of this PAW file for Al put two Al 2p shifts a mean 0.15 eV (12%) off all-electron ΔSCF's in PySCF."], "lines": [{"line": "F 1s", "atom": "F1", "which": "the defect's own F", "neighbours_in_r²SCAN": "3 Al at 1.92 to 2.17 Å and 1 La at 2.57 Å", "Bader_charge_in_r²SCAN_e": -0.92, "against": "the line of F_O(+1) in the same crystal", "shift_eV": {"r²SCAN": -0.45, "HSE06": -0.42, "PBEsol": -0.44}, "agreement_between_methods": "The three methods agree on the sign. They span 0.03 eV, or 7% of their mean size.", "parts_in_r²SCAN_eV": {"initial_state": -0.42, "screening": -0.03}, "alignment_and_images_included_in_r²SCAN_eV": 0.14, "reference_sites_in_r²SCAN": [{"neighbours": "4 Al at 1.94 to 2.18 Å", "Bader_charge_e": -0.94}]}, {"line": "O 1s", "atom": "O9", "which": "the O whose bonds the defect changes most, or one of several such, which is on or near a site of its own, 2.5 Å from the nearest part of the defect", "neighbours_in_r²SCAN": "3 Al at 1.84 to 1.92 Å and 1 La at 2.47 Å", "Bader_charge_in_r²SCAN_e": -1.62, "against": "the line of O in the perfect crystal", "shift_eV": {"r²SCAN": -0.05, "HSE06": -0.03, "PBEsol": -0.04}, "agreement_between_methods": "The three methods agree that it's within 0.1 eV of zero. They span 0.02 eV.", "parts_in_r²SCAN_eV": {"initial_state": 0.12, "screening": -0.17}, "alignment_and_images_included_in_r²SCAN_eV": 0.47, "reference_sites_in_r²SCAN": [{"neighbours": "4 Al at 1.86 to 1.97 Å", "Bader_charge_e": -1.67}]}, {"line": "Al 2p", "atom": "Al4", "which": "the Al whose bonds the defect changes most, or one of several such, which is on or near a site of its own, 2.0 Å from the nearest part of the defect", "neighbours_in_r²SCAN": "5 O at 1.80 to 1.95 Å and 1 F at 2.00 Å", "Bader_charge_in_r²SCAN_e": 2.51, "against": "the line of Al in the perfect crystal", "shift_eV": {"r²SCAN": 0.74, "HSE06": 0.74, "PBEsol": 0.71}, "agreement_between_methods": "The three methods agree on the sign. They span 0.03 eV, or 4% of their mean size.", "parts_in_r²SCAN_eV": {"initial_state": 0.71, "screening": 0.03}, "alignment_and_images_included_in_r²SCAN_eV": 0.47, "reference_sites_in_r²SCAN": [{"neighbours": "6 O at 1.86 to 1.97 Å", "Bader_charge_e": 2.51}]}], "structure_in_r²SCAN": {"shape": "One F lies on a 4-fold site of O, with 3 Al at 1.92 to 2.17 Å and 1 La at 2.57 Å. One La lies 0.59 Å from a 6-fold site of Al, with 9 O at 2.12 to 3.06 Å and 1 F at 2.57 Å. Those two atoms are 2.57 Å apart.", "largest_force_eV_per_Å": 0.03, "nearest_and_most_shifted_atoms": {"columns": "atom, x, y and z (Å from the defect's middle), Bader charge (e), and initial-state shift (eV; Al 2p, F 1s and O 1s) from its own site in the perfect crystal, or for one of the defect's own atoms from its reference", "rows": ["F1 -0.400 -0.723 0.982 -0.92 -0.42", "La2 0.400 0.723 -0.981 +2.06 –", "Al3 -2.106 -0.678 1.859 +2.51 +0.71", "Al4 0.455 -2.258 0.022 +2.51 +0.71", "O5 1.525 2.501 -1.252 -1.57 +0.00", "O6 -1.722 0.795 -1.234 -1.57 +0.03", "O7 1.335 -1.187 -1.264 -1.58 +0.12", "Al8 0.425 0.804 2.276 +2.51 +0.48", "O9 1.871 0.742 1.008 -1.62 +0.12", "O10 -0.422 1.977 1.019 -1.62 +0.11", "O11 -1.286 -1.925 3.103 -1.67 +0.40", "O12 -1.258 0.575 3.080 -1.67 +0.45", "O13 -1.046 -2.024 -1.208 -1.67 +0.66", "O14 1.272 -0.651 3.076 -1.67 +0.34", "O15 -0.543 -3.439 0.941 -1.67 +0.46", "O16 -2.734 -2.133 0.928 -1.67 +0.40", "O17 1.983 0.614 -3.283 -1.66 +0.63", "O18 -0.342 2.147 -3.284 -1.66 +0.60", "O19 -0.510 -0.638 -3.298 -1.67 +0.68", "O20 4.230 -0.678 -3.403 -1.68 +0.50", "O21 -2.744 -1.935 -3.398 -1.68 +0.52"]}, "references": {"F_O(+1)": "One F lies on a 4-fold site of O, with 4 Al at 1.94 to 2.18 Å."}, "primitive_cell_Å": ["-4.7596 0.0000 0.0000", "2.3798 -4.1219 0.0000", "-2.3798 1.3740 4.3321"], "supercell_matrix": [[-2, -3, -1], [0, 2, -1], [3, 0, -1]], "nearest_image_Å": 12.7}, "run_times": ["r²SCAN relaxation in VASP, with core levels and a triplet's single point, 2 runs (190 atoms): 535 to 872 s each on 16 vCPUs (AMD EPYC).", "r²SCAN relaxation of the perfect cell in VASP, with core levels and Bader charges (190 atoms): 284 s on 16 vCPUs (AMD EPYC).", "r²SCAN single point in VASP, and its Bader charges in critic2, 3 runs (190 atoms): 226 to 329 s each on 16 vCPUs (AMD EPYC, Intel Xeon).", "r²SCAN single points without a core hole and with each, in VASP, from a semilocal warm-up, 4 runs (190 atoms): 305 to 1,081 s each on 16 vCPUs (AMD EPYC).", "HSE06 single point without a core hole, in VASP, from a semilocal warm-up, 3 runs (190 atoms): 828 to 1,523 s each on 16 vCPUs (AMD EPYC, Intel Xeon).", "HSE06 single point with a core hole, in VASP, from a semilocal warm-up, 6 runs (190 atoms): 1,090 to 1,407 s each on 16 vCPUs (AMD EPYC, Intel Xeon).", "PBEsol single points without a core hole and with each, in VASP, from a semilocal warm-up, 4 runs (190 atoms): 177 to 580 s each on 16 vCPUs (AMD EPYC).", "PBEsol single point without a core hole, in VASP, from a semilocal warm-up (190 atoms): 63 s on 16 vCPUs (Intel Xeon)."]}